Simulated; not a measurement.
{"formula": "Hf3Ga", "space_group": "Cmcm", "property": "Bader charges", "method": {"name": "r²SCAN, with Bader's analysis of the density", "program": "our DFT code", "known_error": "In our tests on over 100 crystals, our DFT code's and VASP's mean charges of an element differed by 0.01 e in the median, and by about 0.3 e at most, in perchlorates, where our DFT code's match a calculation with all the electrons."}, "notes": ["Sites are numbered by element in the order of the structure's list, and are given only where an element's atoms differ by 0.05 e or more.", "A Bader charge is not an oxidation state: in a salt it's usually smaller, and in an alloy it also counts how the atoms share the space.", "Our own script averages the atoms' charges, and gives any maximum of the density on a bond between two like atoms of a non-metal or metalloid to those atoms.", "Electrons between the atoms, as in an electride, count as an atom's unless the density has a maximum there.", "The values leave out spin–orbit coupling."], "structure": {"cell": {"a": 3.302, "b": 10.947, "c": 9.072}, "sites": [["Hf", "4c", 0, 0.0509, 0.25], ["Hf", "8f", 0, 0.3662, 0.0315], ["Ga", "4c", 0, 0.765, 0.25]], "relaxed_in": "r²SCAN", "starting_structure": "a calculated one from the Alexandria database"}, "values": {"mean_charges_e": {"Hf": 0.53, "Ga": -1.6}, "charges_of_unlike_sites_e": {"Hf1": 0.75, "Hf2": 0.43}, "mean_basin_volumes_Å3": {"Hf": 19.9, "Ga": 22.4}}, "ground_state": {"method": "r²SCAN", "program": "our DFT code", "energy_above_hull_meV_per_atom": 55, "magnetic_order": "none"}, "run_times": {"this_property": ["Our DFT code, r²SCAN single point with Bader charges (8 atoms, 576 k-points): 93 s on 4 vCPUs (Intel Xeon)."]}}